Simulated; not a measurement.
{"formula": "Ba2CeRhO6", "space_group": "Fm-3m", "property": "band gap", "method": {"name": "HSE06, without phonons or spin–orbit coupling", "program": "dft", "known_error": "In our one test on a magnet of a 4d or 5d metal HSE06's gap was about 2 eV wider than the measured one, and in 44 magnetic insulators of 3d metals it missed by 0.7 eV on average."}, "notes": ["The least direct gap is taken within one spin.", "HSE06's band edges were sought on its k-mesh, at points where the ground state's bands lie at or near their edges, and where its own levels pointed to a narrower gap. So a place that symmetry doesn't fix is usually taken from those bands, and is only rough.", "An atomic sphere holds only a third to three quarters of a 4d or 5d ion's spin.", "Coordinates of k are in the reciprocal axes of the conventional cell.", "The remaining notes are on the crystal's structure and ground state.", "r²SCAN leaves the 4f electron of trivalent Ce at the Fermi level, which can make an insulator a metal. A partly filled 4f shell has several states in r²SCAN, and a calculation can end in one that is up to 0.1 eV per atom above the lowest.", "Without a U, r²SCAN can turn an insulating oxide or halide with moments into a metal.", "r²SCAN can give a metal moments that are too large, or that the real one lacks, and can choose the wrong order."], "caution": "Some of these results are doubtful; see the notes after them.", "values": {"band_gap_eV": 0.94, "gap_type": "indirect", "valence_top_at": "X", "conduction_bottom_at": "Γ", "least_direct_gap_eV": 1.64, "least_direct_gap_at": "near k = (0.68, 0.07, 0.07)", "sizes_of_the_largest_moments_within_atomic_spheres_μB": {"Rh": 0.61}}, "structure": {"cell": {"a": 8.408}, "sites": [["Ba", "8c", 0.25, 0.25, 0.25], ["Ce", "4a", 0, 0, 0], ["Rh", "4b", 0.5, 0.5, 0.5], ["O", "24e", 0.263, 0, 0]], "relaxed_in": "r²SCAN", "starting_structure": "a calculated one from the Alexandria database"}, "ground_state": {"method": "r²SCAN", "program": "dft", "energy_above_hull_meV_per_atom": 0, "band_gap_eV": 0.0, "magnetic_order": "ferromagnetic"}, "notes_on_the_results": {"notes": ["Both edges belong to the minority spin.", "HSE06's state is the lower of two that were found with the d or f orbitals filled differently, by 35 meV per atom.", "HSE06 can hold up moments and open a false gap in a compound of a 4d or 5d metal that is really a metal, as many ruthenates and molybdates are.", "The structure was relaxed as a metal's, since r²SCAN leaves it no gap.", "The remaining notes are on the crystal's structure and ground state.", "The Rh ions lie on a symmetry axis and, by a rough count from the net moment, may have their d level partly filled. Uniform strains that split it led to no clearly lower state, but no run started from a Jahn–Teller distortion that alternates from ion to ion. So r²SCAN could have missed a gap that needs such a distortion, or an order of the orbitals or charges.", "The ground state leaves out spin–orbit coupling, which is strong on Rh, and can change or remove the moments, and with them the order and any gap."]}, "run_times": {"this_property": ["HSE06 single point with band energies, 5 runs (10 atoms, 5×5×5 k-mesh, spin-polarised): from 2.5 min (bands at 5 k-points) to 10 min (bands at 15 k-points) on 16 vCPUs (Intel Xeon), summing to 30 min.", "PBEsol+U single point, 4 runs (10 atoms, 16 k-points, spin-polarised): 4 to 13 s each on 4 vCPUs (Intel Xeon), summing to 31 s.", "PBEsol+U search for the lowest filling of the orbitals (10 atoms, 16 k-points, spin-polarised, light settings): 36 s on 4 vCPUs (Intel Xeon).", "Together these used 8.2 vCPU-hours."]}}